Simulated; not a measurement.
{"formula": "InTaS2", "space_group": "P6_3/mmc", "property": "Bader charges", "method": {"name": "r²SCAN+rVV10, with Bader's analysis of the density", "program": "our DFT code", "known_error": "In our tests on over 100 crystals, our DFT code's and VASP's mean charges of an element differed by 0.01 e in the median, and by about 0.3 e at most, in perchlorates, where our DFT code's match a calculation with all the electrons."}, "notes": ["A Bader charge is not an oxidation state: in a salt it's usually smaller, and in an alloy it also counts how the atoms share the space.", "Our own script averages the atoms' charges, and gives any maximum of the density on a bond between two like atoms of a non-metal or metalloid to those atoms.", "Electrons between the atoms, as in an electride, count as an atom's unless the density has a maximum there.", "The values leave out spin–orbit coupling."], "values": {"mean_charges_e": {"In": 0.47, "Ta": 1.7, "S": -1.08}, "mean_basin_volumes_Å3": {"In": 24.7, "Ta": 13.0, "S": 21.3}}, "structure": {"cell": {"a": 3.32, "c": 16.821}, "sites": [["In", "2a", 0, 0, 0], ["Ta", "2b", 0, 0, 0.25], ["S", "4f", "1/3", "2/3", 0.1572]], "relaxed_in": "r²SCAN+rVV10", "starting_structure": "a calculated one from the Materials Project"}, "ground_state": {"method": "r²SCAN+rVV10", "program": "our DFT code", "energy_above_hull_meV_per_atom": 41, "magnetic_order": "none"}, "notes_on_the_results": {"notes": ["The remaining notes are on the crystal's structure and ground state.", "The crystal lies 41 meV per atom above another structure of this formula, one from the Materials Project in space group P-6m2."]}, "run_times": {"this_property": ["Our DFT code, r²SCAN+rVV10 single point with Bader charges (8 atoms, 675 k-points): 19 s on 4 vCPUs (AMD EPYC)."]}}